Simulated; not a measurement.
{"formula": "GaTeBr", "space_group": "Cmc2_1", "property": "effective masses", "method": {"name": "r²SCAN+rVV10 without spin–orbit coupling or phonons, as the bare bands' conductivity masses, averaged over each edge's carriers at 300 K", "program": "The DFT code and BoltzTraP2 26.3.1", "known_error": "In our tests against HSE06 with spin–orbit coupling, r²SCAN's mean masses were 8% off for the electrons of 12 semiconductors and 13% off for the holes of nine, which were mostly too light."}, "notes": ["The layers lie in the ac plane.", "A carrier's mass is the harmonic mean over directions.", "The distance to the next band is the least at one k-point, among the states within 0.1 eV of the edge.", "Spin–orbit coupling on its heavy atoms can change the masses markedly.", "Coordinates of k are in the reciprocal axes of the conventional cell.", "The remaining notes are on the crystal's structure and ground state.", "The gap in r²SCAN+rVV10 is typically 20 to 30% too narrow, by our tests.", "With spin–orbit coupling a gap in r²SCAN+rVV10 is usually too narrow, so it needn't be nearer the real one than the gap without."], "values": {"electron_mass_mₑ": 0.46, "electron_masses_by_direction_mₑ": {"along a": 0.23, "along c": 0.56, "along b": 2.6}, "electron_mass_within_layers_mₑ": 0.33, "electron_density_of_states_mass_mₑ": 1.1, "effective_density_of_conduction_states_at_300_K_per_cm3": 2.8e+19, "conduction_bottom_at": "near k = (0, 0.02, 0.38)", "distance_to_the_next_conduction_band_eV": 0.06, "hole_mass_mₑ": 0.76, "hole_masses_by_direction_mₑ": {"along a": 0.41, "along c": 0.87, "along b": 2.8}, "hole_mass_within_layers_mₑ": 0.55, "hole_density_of_states_mass_mₑ": 0.89, "effective_density_of_valence_states_at_300_K_per_cm3": 2.1e+19, "valence_top_at": "Γ", "distance_to_the_next_valence_band_eV": 0.07}, "structure": {"cell": {"a": 4.091, "b": 15.188, "c": 5.965}, "sites": [["Ga", "4a", 0, 0.1909, 0], ["Te", "4a", 0, 0.3391, 0.2284], ["Br", "4a", 0, 0.0721, 0.2481]], "relaxed_in": "r²SCAN+rVV10", "starting_structure": "a calculated one from the Open Quantum Materials Database"}, "ground_state": {"method": "r²SCAN+rVV10", "program": "dft", "energy_above_hull_meV_per_atom": 0, "magnetic_order": "none"}, "run_times": {"this_property": ["r²SCAN+rVV10 single point with band energies, 2 runs (6 atoms, 48 k-points): 6 s (bands at 1 k-point) and 15 s (bands at 70 k-points) on 4 vCPUs (AMD EPYC).", "r²SCAN+rVV10 single point with band energies, 5 runs (6 atoms, 48 k-points): from 8 s (bands at 249 k-points) to 22 s (bands at 320 k-points) on 16 vCPUs, summing to 58 s.", "BoltzTraP2, band interpolation and Boltzmann transport (6 atoms, 6 bands, 790 irreducible k-points): 36 s on 4 vCPUs (Intel Xeon).", "Together these used 19 vCPU-minutes."]}}